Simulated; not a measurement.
{"formula": "FeNi2PtN", "space_group": "P4/mmm", "property": "plasma frequency and Fermi velocity", "method": {"name": "r²SCAN", "program": "The DFT code and BoltzTraP2 26.3.1", "known_error": "In our tests on 28 metals, its plasma frequencies missed the measured ones by 13% in the median and were mostly too high, most of all in the magnets Fe and FeSn, at 1.7 and 2.6 times the measured."}, "notes": ["BoltzTraP2 interpolated the bands from 322 irreducible k-points. The sums over the Fermi surface are at 300 K, without spin–orbit coupling. The plasma frequency is Drude's, unscreened. All electrons are taken to have one mean free path λ, which isn't calculated. Correlations that make electrons heavier are left out.", "These are the figures of the magnetic order that is given, and can change much with that order.", "The remaining notes are on the crystal's structure and ground state.", "r²SCAN can give a metal moments that are too large, or that the real one lacks, and can choose the wrong order."], "structure": {"cell": {"a": 3.787, "c": 3.842}, "sites": [["Fe", "1a", 0, 0, 0], ["Ni", "2e", 0, 0.5, 0.5], ["Pt", "1c", 0.5, 0.5, 0], ["N", "1b", 0, 0, 0.5]], "relaxed_in": "r²SCAN", "starting_structure": "a calculated one from the Alexandria database"}, "values": {"plasma_frequency_eV": 3.92, "rms_fermi_velocity_1e5_m_per_s": 3.57, "resistivity_times_mean_free_path_1e-16_ohm_m2": 12.6, "lowest_plasma_frequency_eV": 3.53, "highest_plasma_frequency_eV": 4.1, "resistivity_times_mean_free_path_along_best_axis_1e-16_ohm_m2": 11.9, "resistivity_times_mean_free_path_along_worst_axis_1e-16_ohm_m2": 14.3, "spin_polarisation_of_current_percent": 2}, "ground_state": {"method": "r²SCAN", "program": "dft", "energy_above_hull_meV_per_atom": 30, "magnetic_order": "ferromagnetic"}, "notes_on_the_results": {"notes": ["The plasma frequency is 4.10 eV in the ab plane and 3.53 along c, with a root mean square of 3.92.", "The resistivity times λ is 11.9 × 10⁻¹⁶ Ω m² in the ab plane and 14.3 along c, with a harmonic mean of 12.6.", "The mean plasma frequency is 2.80 eV for the majority spin and 2.75 eV for the minority spin, which add in squares. In these sums the two spins have 0.11 and 0.40 states per eV and atom, with root-mean-square velocities of 5.42 and 2.84 × 10⁵ m/s. With one relaxation time, the current's spin polarisation is 2%, in favour of the majority spin."]}, "run_times": {"this_property": ["r²SCAN single point with band energies (5 atoms, 1,458 k-points, bands at 135 k-points, spin-polarised): 21 s on 4 vCPUs (AMD EPYC).", "r²SCAN single point with band energies, 2 runs (5 atoms, 1,458 k-points, spin-polarised): 10 s (bands at 322 k-points) and 11 s (bands at 320 k-points) on 16 vCPUs (AMD EPYC).", "BoltzTraP2, band interpolation and Boltzmann transport, 2 runs (5 atoms, 10 bands): 10 s (135 irreducible k-points) and 13 s (322 irreducible k-points) on 4 vCPUs (AMD EPYC).", "Together these used 8.5 vCPU-minutes."]}}